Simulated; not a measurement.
{"formula": "Na3P3O6N3H3·H2O", "space_group": "C2", "property": "Seebeck coefficient against doping and temperature", "of": {"carriers": "holes"}, "method": {"name": "Boltzmann equation at a constant relaxation time, on r²SCAN's bands with spin–orbit coupling", "program": "The DFT code and BoltzTraP2 26.3.1", "known_error": "In our only tests with gaps over 1 eV in r²SCAN, on three oxides and TiCoSb, whose gaps reach 2.2 eV, it fell short of all 14 measured coefficients, typically by a third."}, "notes": ["BoltzTraP2 interpolated the bands from 109 k-points that symmetry leaves distinct, and misses further points near the edges by about 1 meV.", "Each mass is that of one parabolic band with as many holes and the same conductivity or Seebeck coefficient.", "The values without an axis are for grains of all orientations side by side. In so low a symmetry the axes are the conductivity's principal ones, which are found anew at each doping and temperature.", "While one sign of carrier conducts, the coefficient depends on how the relaxation time changes with energy, and not on its length. The second set of values has scattering in proportion to the density of states, which in doped crystals missed measurements by more, nearly always falling short, and sometimes had the wrong sign.", "Doping only moves the Fermi level in the static crystal's bands, which is crude at 10²¹ per cm³. Phonon drag and polarons are left out, and whether the crystal can be so doped or so heated isn't calculated.", "The remaining notes are on the crystal's structure and ground state.", "The gap in r²SCAN is typically 20 to 30% too narrow, by our tests."], "caution": "Some of these results are doubtful; see the notes after them.", "structure": {"cell": {"a": 9.814, "b": 12.214, "c": 7.627, "beta": 104.12}, "sites": [["Na", "2a", 0, 0, 0], ["Na", "2a", 0, 0.3001, 0], ["Na", "4c", 0.12, 0.1569, 0.3839], ["Na", "4c", 0.2244, 0.4468, 0.4306], ["P", "4c", 0.1386, 0.5338, 0.8076], ["P", "4c", 0.1451, 0.7758, 0.8291], ["P", "4c", 0.2293, 0.1463, 0.8431], ["O", "2b", 0, 0.3017, 0.5], ["O", "2b", 0, 0.9911, 0.5], ["O", "4c", 0.0186, 0.4523, 0.7657], ["O", "4c", 0.032, 0.8619, 0.792], ["O", "4c", 0.0787, 0.1488, 0.8541], ["O", "4c", 0.224, 0.2937, 0.2368], ["O", "4c", 0.2355, 0.6353, 0.3368], ["O", "4c", 0.2363, 0.0143, 0.2687], ["N", "4c", 0.0708, 0.6575, 0.7418], ["N", "4c", 0.192, 0.7593, 0.0551], ["N", "4c", 0.1916, 0.5385, 0.0345], ["H", "4c", 0.0101, 0.9427, 0.6059], ["H", "4c", 0.0226, 0.3506, 0.6052], ["H", "4c", 0.0368, 0.6585, 0.2972], ["H", "4c", 0.1246, 0.7958, 0.1207], ["H", "4c", 0.1168, 0.507, 0.0929]], "relaxed_in": "r²SCAN", "starting_structure": "a measured one from the Crystallography Open Database"}, "values": {"net_doping_per_cm3": [1e+18, 1e+19, 1e+20, 1e+21], "seebeck_coefficient_microvolt_per_K": {"300 K": [739, 540, 341, 130], "600 K": [773, 574, 376, 174], "900 K": [805, 606, 408, 210]}, "seebeck_coefficient_with_scattering_by_density_of_states_microvolt_per_K": {"300 K": [753, 555, 357, 159], "600 K": [785, 587, 388, 184], "900 K": [806, 608, 409, 208]}, "seebeck_coefficient_by_axis_microvolt_per_K": {"best conducting": {"300 K": [738, 540, 340, 130], "600 K": [761, 562, 363, 157], "900 K": [782, 584, 385, 183]}, "second": {"300 K": [742, 543, 344, 132], "600 K": [787, 588, 390, 192], "900 K": [825, 627, 428, 232]}, "third": {"300 K": [730, 531, 332, 125], "600 K": [818, 620, 422, 235], "900 K": [867, 669, 471, 276]}}, "conductivity_over_relaxation_time_1e18_per_ohm_m_s": {"300 K": [0.0013, 0.013, 0.13, 1.1], "600 K": [0.0008, 0.008, 0.079, 0.7], "900 K": [0.00061, 0.006, 0.06, 0.55]}, "conductivity_over_relaxation_time_by_axis_1e18_per_ohm_m_s": {"best conducting": {"300 K": [0.0025, 0.025, 0.24, 2.1], "600 K": [0.0015, 0.015, 0.14, 1.3], "900 K": [0.001, 0.01, 0.1, 0.9]}, "second": {"300 K": [0.0012, 0.012, 0.12, 1.0], "600 K": [0.00078, 0.0078, 0.077, 0.69], "900 K": [0.00064, 0.0064, 0.063, 0.6]}, "third": {"300 K": [0.00023, 0.0023, 0.022, 0.18], "600 K": [0.00016, 0.0016, 0.016, 0.14], "900 K": [0.00015, 0.0015, 0.015, 0.15]}}, "fermi_level_below_the_valence_band_top_eV": {"300 K": [-0.19, -0.13, -0.07, 0.0], "600 K": [-0.4, -0.28, -0.16, -0.03], "900 K": [-0.63, -0.45, -0.27, -0.08]}, "conductivity_mass_in_electron_masses": {"300 K": [22, 22, 22, 26], "600 K": [35, 35, 36, 40], "900 K": [47, 47, 47, 51]}, "seebeck_mass_in_electron_masses": {"300 K": [6.7, 6.7, 6.5, 5.0], "600 K": [4.4, 4.3, 4.3, 3.8], "900 K": [3.7, 3.7, 3.7, 3.5]}, "highest_power_factor_over_relaxation_time_1e10_W_per_m_K2_s": {"300 K": 2.3, "600 K": 2.2, "900 K": 2.4}, "doping_at_that_power_factor_per_cm3": {"300 K": 5e+20, "600 K": 8e+20, "900 K": 1e+21}, "seebeck_coefficient_at_that_power_factor_microvolt_per_K": {"300 K": 197, "600 K": 198, "900 K": 210}, "gap_of_these_bands_eV": 5.51}, "ground_state": {"method": "r²SCAN", "program": "dft", "energy_above_hull_meV_per_atom": 27, "magnetic_order": "none"}, "notes_on_the_results": {"notes": ["The holes are so heavy that they may hop rather than move in bands, which the calculation assumes.", "The bands have a gap of 5.51 eV, against a gap of 5.51 eV without spin–orbit coupling.", "Within 0.3 eV of their top, the valence bands have maxima at the zone-boundary point k = (0, 0, 0.5) (one valley), at Γ (one valley, 0.15 eV lower), at the zone-boundary point k = (0, 1, 0.5) (one valley, 0.20 eV lower) and at a point near k = (0.46, 0, −0.4) (2 valleys, 0.28 eV lower). Here k is in the reciprocal axes of the conventional cell. Valleys with a barrier of under 15 meV between them count as one.", "The highest power factor is sought among the dopings of 10¹⁷ to 10²¹ per cm³ that give the coefficient the carriers' own sign, and leave the Fermi level within 0.5 eV of the gap. At 900 K it is still rising at one of those limits."]}, "run_times": {"this_property": ["r²SCAN+SOC single point with band energies, 3 runs (42 atoms, 3×3×3 k-mesh): from 85 s (bands at 33 k-points) to 2.6 min (bands at 81 k-points) on 16 vCPUs (Intel Xeon), summing to 5.7 min.", "BoltzTraP2, band interpolation and Boltzmann transport (42 atoms, 24 bands, 109 irreducible k-points): 7 s on 4 vCPUs (AMD EPYC).", "BoltzTraP2, band interpolation and search for valleys (42 atoms, 24 bands, 109 irreducible k-points): 3 s on 4 vCPUs (AMD EPYC).", "Together these used 92 vCPU-minutes."]}}